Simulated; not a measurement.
{"material": "amorphous Ga₉₄In₆ oxide", "family": "amorphous oxide semiconductors", "design": {"base": "Ga", "second": "In", "second_percent": 6, "third": null, "third_percent": 0, "fourth": null, "fourth_percent": 0}, "nominal_atomic_percent": {"Ga": 37.6, "In": 2.4, "O": 60.0}, "method": "One cell of this glass, which learned potentials quenched from the melt and DFT then relaxed. One cell's values scatter about the glass's. Springs kept the hot anions from pairing. So fast a quench leaves more disorder than a real glass has, and the composition may really crystallise or unmix. VASP then calculated the cells in r²SCAN+rVV10 at one k-point, without spin. A cell counts as relaxed if no force is over 0.15 eV/Å. A learned potential proposes how the ions follow a strain or a field, and directions in which it slides are pinned. That can leave one cell's modulus a fifth too high. The moduli are Voigt's averages, an upper bound. Neighbours are counted within 1.32 times the cation's usual distance to its three nearest anions, and their means are over the cations. The mean bond length averages each kind of bond's median. The formation energy is from the elements' crystals and molecules, whose runs had their own cutoff and k-meshes, with no correction. The electrons' responses are plain r²SCAN's. The spectrum is of independent electrons on a finer mesh, with the empty bands raised by HSE06's shift. Tauc's line is fitted where α is 30,000 to 200,000 per cm, and no gap is given where it ends well below the cells' lowest transitions. The index is at 633 nm, from ε∞ in a finite field, with that spectrum's dispersion.", "check_against_measurements": {"summary": "Against measurements on dense films and bulk glasses of oxides and oxynitrides, this method's mean error, and its root-mean-square error in a change, were: density 1% low and 5% (45 cases); Young's modulus 18% low and 21% (29 cases); index 1% high and 3% (34 cases); dielectric constant κ 3% low and 37% (76 cases); Tauc gap 13% low and 23% (31 cases, and 1 with no value). Over amorphous materials of all sorts, they were 1% high and 2% for 50 bond lengths, and 1% high and 13% for 53 coordination numbers. No formation energy or thermal conductivity was compared.", "properties": {"density": {"bar": "met", "least_change_taken_as_resolved": "12%"}, "Young's modulus": {"bar": "missed, with an error in a change of 21% (23% among films), against a bar of 11% and 64% for predicting no change", "least_change_taken_as_resolved": "26%"}, "refractive index": {"bar": "missed, with an error in a change of 4.1% among films, against a bar of 3.5% and 19% for predicting no change", "least_change_taken_as_resolved": "7%"}, "dielectric constant κ": {"bar": "missed, with an error in a change of 37% (45% among films), against a bar of 15% and 90% for predicting no change", "least_change_taken_as_resolved": "57%"}, "mean bond length": {"bar": "missed, with an error in a change of 2.7% among films, against a bar of 2% and 22% for predicting no change", "least_change_taken_as_resolved": "4%"}, "mean coordination number": {"bar": "missed, with an error in a change of 13% (15% among films), against a bar of 10% and 69% for predicting no change", "least_change_taken_as_resolved": "17%"}}}, "atoms_in_the_cell": {"Ga": 38, "In": 2, "O": 60}, "density_g_per_cm3": 5.569, "youngs_modulus_gpa": 136.004, "mean_coordination": 4.875, "mean_bond_length_angstrom": 1.927, "formation_energy_ev_per_atom": -2.007, "bulk_modulus_gpa": 117.379, "shear_modulus_gpa": 52.034, "failures": [], "structure_from_the_learned_potential": {"cubic_cell_side_angstrom": 10.556, "positions_angstrom": {"Ga": [[9.307, 4.083, 2.96], [9.336, 0.039, 8.044], [0.346, 9.637, 0.029], [1.672, 7.081, 1.306], [6.663, 3.585, 6.737], [5.18, 0.609, 1.476], [1.386, 5.484, 9.028], [2.209, 1.542, 0.497], [9.807, 3.077, 0.016], [2.494, 7.0, 6.701], [5.834, 9.309, 3.712], [9.377, 2.495, 5.984], [9.56, 6.522, 0.202], [2.089, 2.079, 5.242], [1.708, 2.278, 8.287], [1.013, 4.715, 5.277], [10.024, 7.43, 6.886], [0.623, 9.195, 4.8], [3.171, 7.158, 4.005], [5.232, 1.289, 5.144], [7.765, 0.6, 0.035], [1.936, 10.154, 7.708], [1.663, 4.282, 2.139], [6.344, 5.93, 10.297], [3.338, 8.203, 9.484], [2.794, 10.308, 3.153], [6.572, 5.409, 2.924], [9.24, 6.623, 3.791], [5.037, 7.873, 1.366], [7.295, 2.034, 3.336], [8.143, 10.026, 5.485], [5.008, 8.976, 6.631], [8.689, 5.232, 8.315], [6.543, 3.156, 9.693], [6.864, 8.336, 9.033], [6.861, 6.76, 6.006], [4.68, 3.497, 1.806], [4.397, 4.418, 5.006]], "In": [[10.158, 1.006, 2.841], [4.921, 0.796, 8.572]], "O": [[7.525, 3.849, 2.58], [1.672, 9.268, 9.386], [1.266, 8.788, 6.55], [2.751, 6.739, 8.51], [9.283, 4.75, 10.079], [3.066, 1.395, 9.412], [3.889, 2.66, 5.179], [9.317, 5.968, 2.058], [10.333, 6.529, 8.747], [2.917, 3.11, 1.405], [3.201, 7.967, 0.788], [5.549, 4.205, 0.341], [1.719, 3.622, 3.912], [2.629, 1.159, 6.855], [9.294, 10.202, 9.888], [8.976, 9.049, 7.081], [1.984, 4.067, 8.114], [0.823, 2.397, 10.028], [5.491, 0.197, 6.619], [6.696, 8.631, 5.244], [9.685, 10.198, 4.374], [0.108, 7.973, 0.852], [5.288, 7.604, 9.997], [4.719, 7.763, 3.225], [9.108, 2.406, 4.094], [6.075, 7.705, 7.486], [2.084, 6.096, 2.784], [0.858, 0.328, 1.309], [3.748, 7.967, 5.738], [4.362, 10.447, 4.134], [1.341, 5.473, 0.385], [10.493, 3.25, 1.813], [7.929, 7.124, 9.944], [10.015, 7.746, 4.913], [8.246, 2.304, 9.894], [5.854, 1.415, 10.53], [6.895, 4.892, 8.862], [0.863, 6.136, 6.473], [5.951, 9.512, 1.787], [2.987, 5.631, 5.262], [6.329, 6.509, 1.502], [3.858, 9.427, 8.162], [5.808, 2.638, 8.07], [6.5, 2.682, 5.107], [5.481, 2.019, 2.613], [6.827, 10.127, 9.211], [6.94, 0.315, 4.194], [5.783, 5.126, 6.069], [4.852, 4.737, 3.207], [1.512, 0.724, 4.074], [0.443, 0.761, 7.935], [9.922, 5.0, 4.419], [3.377, 0.321, 1.494], [0.61, 2.972, 6.102], [8.502, 0.985, 6.643], [8.455, 6.386, 6.875], [7.441, 6.364, 4.203], [8.498, 3.718, 7.087], [8.252, 1.06, 1.817], [1.972, 8.669, 3.564]]}}, "structure_relaxed_by_dft": {"cubic_cell_side_angstrom": 10.461, "positions_angstrom": {"Ga": [[9.312, 4.001, 2.9], [9.318, 0.366, 7.899], [0.149, 9.482, 10.451], [1.374, 7.002, 1.559], [6.66, 3.735, 6.82], [5.209, 0.544, 1.504], [1.467, 5.176, 9.075], [2.312, 1.379, 0.485], [9.665, 3.351, 10.329], [3.058, 5.856, 6.87], [5.79, 9.058, 3.738], [9.387, 2.867, 5.814], [8.812, 6.649, 0.733], [2.077, 1.944, 5.051], [1.74, 2.468, 7.925], [1.239, 4.654, 4.981], [10.39, 7.217, 6.773], [0.56, 9.163, 4.735], [3.105, 6.904, 4.183], [5.208, 1.152, 5.136], [7.644, 0.678, 0.01], [1.841, 10.089, 7.752], [1.675, 4.179, 1.985], [6.236, 6.141, 9.985], [3.112, 8.037, 9.531], [2.812, 10.004, 3.14], [6.585, 5.361, 2.694], [9.073, 6.37, 4.152], [4.752, 7.803, 1.424], [7.221, 2.044, 3.281], [8.062, 10.034, 5.424], [4.701, 8.805, 6.764], [8.676, 5.494, 8.322], [6.482, 3.286, 9.598], [7.335, 8.657, 8.493], [6.769, 6.752, 6.01], [4.715, 3.375, 1.599], [4.764, 4.072, 4.782]], "In": [[10.039, 0.976, 2.709], [4.834, 0.823, 8.556]], "O": [[7.526, 3.768, 2.424], [1.457, 9.015, 9.309], [0.881, 8.968, 6.574], [2.775, 6.528, 8.588], [8.922, 5.021, 10.228], [2.91, 1.461, 9.24], [3.862, 2.423, 4.915], [9.428, 5.878, 2.37], [10.452, 6.208, 8.393], [2.925, 2.994, 1.25], [2.87, 7.984, 0.989], [5.524, 4.391, 0.292], [1.545, 3.332, 3.68], [2.543, 1.062, 6.697], [9.049, 10.107, 9.696], [8.525, 9.288, 7.177], [2.593, 4.187, 7.795], [0.677, 3.403, 9.268], [5.41, 0.076, 6.643], [6.847, 8.487, 5.101], [9.475, 10.02, 4.155], [10.269, 7.936, 1.005], [4.938, 7.438, 10.107], [4.688, 7.44, 3.238], [9.045, 2.359, 3.973], [6.023, 7.726, 7.512], [1.874, 5.91, 2.998], [0.741, 0.488, 1.025], [3.733, 7.501, 5.906], [4.291, 10.1, 4.222], [1.459, 5.418, 0.522], [10.392, 3.156, 1.61], [7.898, 7.259, 9.574], [9.953, 7.653, 4.944], [8.161, 2.376, 9.778], [5.612, 1.645, 0.069], [6.816, 4.973, 8.645], [1.316, 6.149, 6.061], [5.848, 9.325, 1.853], [3.231, 5.119, 5.075], [6.875, 6.569, 1.34], [3.669, 9.367, 8.25], [5.785, 2.616, 8.008], [6.344, 2.855, 5.095], [5.404, 1.965, 2.645], [6.512, 10.096, 9.345], [6.785, 0.406, 4.24], [5.632, 5.174, 6.159], [4.899, 4.646, 2.982], [1.443, 0.539, 3.947], [0.517, 0.927, 8.263], [9.795, 4.689, 4.629], [3.385, 0.199, 1.5], [0.799, 2.984, 6.107], [8.651, 1.222, 6.403], [8.474, 6.568, 6.781], [7.276, 6.061, 4.246], [8.5, 3.866, 7.097], [8.068, 0.956, 1.8], [1.937, 8.433, 3.608]]}}, "run_times": ["melt and quench on the learned potential PET-MAD-S 1.6 (with VASP's single points, to correct its pressure), 6 runs (100 atoms): 2,442 to 5,435 s each on 16 vCPUs (AMD EPYC, Intel Xeon).", "r²SCAN+rVV10 relaxation in VASP, 6 runs (100 atoms): 618 to 6,853 s each on 16 vCPUs (AMD EPYC).", "r²SCAN response to a field in VASP, 4 runs (100 atoms): 1,347 to 3,016 s each on 16 vCPUs (AMD EPYC, Intel Xeon).", "r²SCAN+rVV10 force constants in VASP, 4 runs (100 atoms): 1,386 to 2,170 s each on 16 vCPUs (AMD EPYC).", "r²SCAN+rVV10 elastic constants in VASP, 6 runs (100 atoms): 1,715 to 3,719 s each on 16 vCPUs (AMD EPYC, Intel Xeon).", "HSE06 levels in VASP, 4 runs (100 atoms): 387 to 572 s each on 16 vCPUs (AMD EPYC).", "r²SCAN optical spectrum in VASP, 4 runs (100 atoms): 1,150 to 2,207 s each on 16 vCPUs (AMD EPYC, Intel Xeon)."]}